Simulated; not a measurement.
{"formula": "C24H22Cu2I2N4", "space_group": "P-1", "property": "refractive index and optical absorption", "method": {"name": "r²SCAN+rVV10 by independent particles, moved to HSE06's gap, without excitons, local fields, phonons or spin–orbit coupling", "program": "dft", "known_error": "In our tests on 54 crystals with direct gaps over 1.2 eV, it missed the refractive index measured below the gap by 3% on average, while Abbe numbers were about a quarter too high, and absorption near the edge was often only half the measured."}, "notes": ["Local fields would lower the index and the absorption most for light polarised perpendicular to its chains. If p, d or f levels of I form a band edge, spin–orbit coupling mixes them, which can brighten a weak or forbidden transition, though not one that parity forbids, and can shrink the spread between polarisations.", "The onsets share the error of HSE06's gap. In our tests on 80 compounds of Cu or Ag, HSE06 missed the measured gap by 0.35 eV on average, and was usually too narrow.", "Coordinates of k are in the reciprocal axes of the conventional cell.", "The remaining notes are on the crystal's structure and ground state.", "r²SCAN binds monovalent Cu in halides too weakly against divalent Cu and the metal, by 0.3 to 0.5 eV for each Cu atom in our tests against measurement. So it makes the real CuCl, CuBr and CuI unstable, and halides with less Cu too stable.", "r²SCAN+rVV10 puts Cu's and Ag's filled d levels too high, so such a compound's gap is typically 0.6 to 1.1 eV too narrow, and can close."], "values": {"refractive_index_at_long_wavelengths": 1.87, "electronic_permittivity": 3.5, "refractive_index_at_589_nm": 1.92, "refractive_index_at_589_nm_by_polarisation": {"nearly perpendicular to the bc plane": 1.77, "at 54° from b": 1.92, "at 31° from c": 2.06}, "birefringence_at_long_wavelengths": 0.262, "birefringence_at_589_nm": 0.294, "abbe_number": 23, "onset_of_direct_absorption_at_1_per_μm_eV": 3.81, "onset_above_band_gap_eV": 0.5, "onset_of_direct_absorption_at_10_per_μm_eV": 5.06, "direct_absorption_at_589_nm_per_μm": 0, "efficiency_of_an_ideal_solar_cell_0.5_μm_thick_by_direct_absorption_percent": 0.5}, "structure": {"cell": {"a": 6.899, "b": 8.633, "c": 10.395, "alpha": 66.49, "beta": 86.43, "gamma": 78.12}, "sites": [["N", "2i", 0.1855, 0.2805, 0.256], ["N", "2i", 0.2244, 0.5426, 0.1098], ["H", "2i", 0.0506, 0.6283, 0.3217], ["H", "2i", 0.0629, 0.4113, 0.4365], ["H", "2i", 0.095, 0.8051, 0.0126], ["H", "2i", 0.2454, 0.0143, 0.155], ["H", "2i", 0.2214, 0.7503, 0.4357], ["H", "2i", 0.3504, 0.7481, 0.9799], ["H", "2i", 0.2947, 0.6129, 0.8157], ["H", "2i", 0.3126, 0.0794, 0.901], ["H", "2i", 0.2792, 0.7499, 0.1455], ["H", "2i", 0.3295, 0.3728, 0.7355], ["H", "2i", 0.4854, 0.2518, 0.4409], ["Cu", "2i", 0.0793, 0.104, 0.4089], ["C", "2i", 0.1463, 0.5003, 0.359], ["C", "2i", 0.1848, 0.4402, 0.2428], ["C", "2i", 0.2365, 0.7229, 0.0587], ["C", "2i", 0.2298, 0.278, 0.125], ["C", "2i", 0.25, 0.444, 0.0307], ["C", "2i", 0.2558, 0.143, 0.0809], ["C", "2i", 0.2843, 0.4836, 0.8889], ["C", "2i", 0.2922, 0.1809, 0.9398], ["C", "2i", 0.3027, 0.3487, 0.8451], ["C", "2i", 0.3319, 0.5013, 0.4292], ["C", "2i", 0.3437, 0.6398, 0.4637], ["C", "2i", 0.4906, 0.3613, 0.4662], ["I", "2i", 0.2003, 0.0081, 0.6601]], "relaxed_in": "r²SCAN+rVV10", "starting_structure": "a measured one from the Crystallography Open Database"}, "ground_state": {"method": "r²SCAN+rVV10", "program": "dft", "energy_above_hull_meV_per_atom": 158, "magnetic_order": "none"}, "notes_on_the_results": {"notes": ["Every transition is moved up by 1.16 eV, which makes the least direct gap 3.37 eV, as in HSE06. The band gap in HSE06 is 3.31 eV, and without phonons nothing is absorbed between the two.", "The transition across r²SCAN+rVV10's least direct gap, at a point near k = (0.41, 0.19, −0.37), is forbidden or nearly so: its Kane energy 2|p|²/m is under 0.01 eV. The first transition at that point whose mean Kane energy is 1 eV or more lies 1.95 eV higher.", "Direct absorption that is under 1 per μm, but can still matter in a thick piece, begins at the least direct gap of 3.37 eV.", "Some polarisation reaches 1 per μm at 3.79 eV, and each has done so by 4.28 eV. But they don't all reach it at once until 4.43 eV.", "Up to 10 eV, the mean ε₂, smoothed, has peaks of 0.65 at 4.6 eV, 5.4 at 5.4 eV, 4.4 at 6.5 eV and 3.0 at 8.5 eV.", "The remaining notes are on the crystal's structure and ground state.", "Its volume ends 6% smaller than in the measured structure from which it began. The calculation leaves out thermal and zero-point expansion."]}, "run_times": {"this_property": ["HSE06 single point with band energies (54 atoms, 24 k-points, bands at 7 k-points): 55 s on 32 vCPUs (AMD EPYC).", "r²SCAN+rVV10 single point with independent-particle optics, 2 runs (54 atoms, 36 k-points): 36 s (1 k-point for the optics, 71 empty bands) and 10 min (133 empty bands) on 16 vCPUs (AMD EPYC).", "Together these used 3.4 vCPU-hours."]}}